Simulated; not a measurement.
{"formula": "Y2Au3Ga", "space_group": "Pmm2", "property": "electric field gradients and quadrupole couplings", "method": {"name": "r²SCAN", "program": "dft", "known_error": "These runs use's own PAW data, which differ from the ground state's."}, "notes": ["The gradients are for atoms at rest. Vzz is the tensor's principal value of largest size. A coupling is the size of eQVzz/h, for the isotope's tabulated quadrupole moment Q (Stone, IAEA, INDC(NDS)-0833, 2021). A site's number counts its element's sites in the structure's order.", "Spin–orbit coupling is left out, which can move the gradients at and beside Au. In our tests it moved some heavy elements' by next to nothing, and Bi's in Bi₂Se₃ by over half."], "caution": "Some of these results are doubtful; see the notes after them.", "structure": {"cell": {"a": 3.491, "b": 4.535, "c": 8.037}, "sites": [["Y", "1a", 0, 0, 0], ["Y", "1b", 0, 0.5, 0.4828], ["Au", "1c", 0.5, 0, 0.3314], ["Au", "1c", 0.5, 0, 0.6729], ["Au", "1d", 0.5, 0.5, 0.1381], ["Ga", "1d", 0.5, 0.5, 0.8177]], "relaxed_in": "r²SCAN", "starting_structure": "a calculated one from the Alexandria database"}, "values": {"sites": {"Y1": {"Vzz_1e21_V_per_m2": -1.48, "asymmetry": 0.82}, "Y2": {"Vzz_1e21_V_per_m2": 1.48, "asymmetry": 0.15}, "Au1": {"Vzz_1e21_V_per_m2": 43.7, "asymmetry": 0.37, "Vzz_axis": "along a", "isotope": "197Au", "quadrupole_coupling_size_MHz": 578, "highest_NQR_line_MHz": 296}, "Au2": {"Vzz_1e21_V_per_m2": 44.4, "asymmetry": 0.01, "Vzz_axis": "along a", "isotope": "197Au", "quadrupole_coupling_size_MHz": 588, "highest_NQR_line_MHz": 294}, "Au3": {"Vzz_1e21_V_per_m2": 42.1, "asymmetry": 0.26, "Vzz_axis": "along a", "isotope": "197Au", "quadrupole_coupling_size_MHz": 557, "highest_NQR_line_MHz": 281}, "Ga": {"Vzz_1e21_V_per_m2": 12.2, "asymmetry": 0.13, "isotope": "69Ga", "quadrupole_coupling_size_MHz": 50.4, "highest_NQR_line_MHz": 25.2}}}, "ground_state": {"method": "r²SCAN", "program": "dft", "energy_above_hull_meV_per_atom": 43, "magnetic_order": "none"}, "notes_on_the_results": {"notes": ["By Löwdin's projections in the DFT code, Au1's d orbitals hold 9.63 electrons, and dxy + dx²−y² − (dxz + dyz)/2 − dz² is −0.03, with z along the axis of Vzz; Au2's d orbitals hold 9.59 electrons, and dxy + dx²−y² − (dxz + dyz)/2 − dz² is −0.07, with z along the axis of Vzz; Au3's d orbitals hold 9.60 electrons, and dxy + dx²−y² − (dxz + dyz)/2 − dz² is −0.04, with z along the axis of Vzz. These counts move charge from anions to cations, so they compare only between sites with like neighbours, and to about 0.03 electron. A positive imbalance makes Vzz more positive, but uneven p orbitals, which aren't counted, often outweigh it.", "The gradient at Au1, Au2 and Au3 is less sure than the known error says. Those of linear gold(I) were 11 to 38% too small, and those of square-planar gold(III) up to 1.9 mm/s off, most of all where the measured one is near zero.", "At Y1, Y2 and Ga, a coarser mesh of k-points may change the gradient by up to a quarter, or by 0.04 × 10²¹ V/m² where it is small.", "Where the asymmetry is near 1, Vzz's sign and axis say little."]}, "run_times": {"this_property": ["r²SCAN single point with electric field gradients (6 atoms, 3,094 k-points): 98 s on 4 vCPUs (Intel Xeon).", "r²SCAN single point with electric field gradients on a coarser k-mesh as a check (6 atoms, 1,512 k-points): 85 s on 4 vCPUs (Intel Xeon).", "r²SCAN single point (6 atoms, 720 k-points): 46 s on 4 vCPUs (AMD EPYC).", "Together these used 15 vCPU-minutes."]}}